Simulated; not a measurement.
{"formula": "RbTcO2F4", "space_group": "P-42_1m", "property": "relaxed structure and formation energy", "method": {"name": "r²SCAN+rVV10", "program": "dft", "known_error": "On layered crystals in our tests, it missed measured formation enthalpies by 0.08 eV per atom and volumes by 1.9% on average; but in 131 F-rich crystals, r²SCAN+rVV10, mostly without a U, made every volume smaller than the measured one, by 6% on average. Its competing phases and elements may have used any of our builds. Put on one zero, their energies agreed within 0.13 meV per atom in nine of ten, but about one magnetic run in fifty ended in another state."}, "notes": ["A learned potential took the relaxation's first steps, and DFT finished it. No distortion of lower symmetry was looked for, except any that an order of spins or orbitals brings, so the crystal may be unstable against one.", "The hull is built from a list of measured and predicted phases of these elements, in the same method. Most of those were relaxed by a learned potential and then loosely by DFT, which in a few left the potential's cell as it was.", "In our tests the cohesive energies of 22 transition metals missed by 0.4 eV per atom on average, and a compound carries its elements' errors in proportion.", "The density takes Tc's mass number as 98.", "A label such as F1 counts that element's sites, in the structure's order.", "The formation energy is relative to bcc Rb, hcp Tc, O₂ molecules and F₂ molecules.", "Our list of phases has no other structure of this formula, so none was compared.", "Technetium has no stable isotope, so this crystal is radioactive.", "The gap of a halide in r²SCAN+rVV10 is typically 25 to 35% too narrow, by our tests."], "values": {"formation_energy_eV_per_atom": -2.244, "energy_above_hull_meV_per_atom": 12, "cohesive_energy_eV_per_atom": 4.33, "band_gap_eV": 2.93, "gap_is_direct": false, "least_direct_gap_eV": 2.95, "density_g_per_cm3": 3.22, "volume_Å3_per_atom": 18.77, "magnetic_order": "none", "dimensions_of_bonding": 2, "is_polar": false, "nearest_neighbours_Å": {"Tc–O": 1.67, "Tc–F": 1.87, "Rb–F": 2.7}, "neighbours": {"Rb": "6 F (2 at 2.70, 2 at 2.75 and 2 at 2.79 Å)", "Tc": "2 O at 1.67 Å (104° apart) and 4 F (2 at 1.87 and 2 at 2.00 Å) [TcO₂F₄ octahedron, uneven bonds, angles 77 to 104°]", "O": "1 Tc at 1.67 Å", "F1": "1 Tc at 2.00 Å and 2 Rb at 2.75 and 2.79 Å", "F2": "1 Tc at 1.87 Å and 1 Rb at 2.70 Å"}, "lowest_mixture_of_other_formulas": [{"formula": "Rb2TcF6", "space_group": "P-3m1", "share_of_atoms": 0.5, "formation_energy_eV_per_atom": -2.906}, {"formula": "TcO2F3", "space_group": "P2_1/c", "share_of_atoms": 0.333, "formation_energy_eV_per_atom": -1.927, "structure_is_by_analogy": true}, {"formula": "O2", "space_group": "C2/m", "share_of_atoms": 0.083, "formation_energy_eV_per_atom": -0.068, "structure_is_from": "the Materials Project"}, {"formula": "RbTcO4", "space_group": "I4_1/a", "share_of_atoms": 0.083, "formation_energy_eV_per_atom": -1.86, "structure_is_from": "the Materials Project"}], "energy_above_that_mixture_meV_per_atom": 12}, "structure": {"cell": {"a": 5.602, "c": 9.57}, "sites": [["Rb", "2c", 0, 0.5, 0.109], ["Tc", "2c", 0, 0.5, 0.6843], ["O", "4e", 0.1657, 0.6657, 0.5772], ["F", "4e", 0.157, 0.657, 0.848], ["F", "4e", 0.2667, 0.7667, 0.2848]], "relaxed_in": "r²SCAN+rVV10", "before_relaxation": {"source": "a guess, made by putting other elements into another crystal's structure, and relaxing or resizing it with learned potentials", "space_group": "P-42_1m", "cell": {"a": 5.603, "c": 9.7}, "sites": [["Rb", "2c", 0, 0.5, 0.1061], ["Tc", "2c", 0, 0.5, 0.6835], ["O", "4e", 0.1651, 0.6651, 0.5767], ["F", "4e", 0.1571, 0.6571, 0.8459], ["F", "4e", 0.2658, 0.7658, 0.2873]]}}, "notes_on_the_results": {"notes": ["The strongest bonds, judged by their lengths, form layers, and the shortest contact between those is O–F at 2.91 Å.", "The relaxed crystal is itself among the listed phases, one built by analogy with a form of RbReO₂F₄.", "No moments survive from a start with parallel spins.", "The band gap is indirect, from Z to M. The least direct gap lies at A."]}, "run_times": {"relaxation_and_ground_state": ["The learned potential PET-MAD, first guess at the structure, which DFT may not use (16 atoms): 15 s on 4 vCPUs (AMD EPYC).", "r²SCAN+rVV10 single point (16 atoms, 36 k-points, spin-polarised): 19 s on 4 vCPUs (AMD EPYC).", "r²SCAN+rVV10 relaxation (16 atoms, 36 k-points, 10 steps): 28 s on 4 vCPUs (AMD EPYC).", "r²SCAN+rVV10 relaxation (16 atoms, 128 k-points, 2 steps): 10 s on 16 vCPUs (AMD EPYC).", "r²SCAN+rVV10 single point with band energies (16 atoms, 36 k-points, bands at 43 k-points): 9 s on 16 vCPUs (AMD EPYC).", "r²SCAN+rVV10 single point with band energies (16 atoms, 36 k-points, bands at 21 k-points): 29 s on 4 vCPUs (Intel Xeon).", "Together these used 11 vCPU-minutes."]}}